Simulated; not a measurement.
{"formula": "Zr2TiAl3", "space_group": "P6_3/mmc", "property": "relaxed structure and formation energy", "method": {"name": "r²SCAN", "program": "dft", "known_error": "On alloys and other crystals with few anions or none in our tests, it missed measured formation enthalpies by 0.05 eV per atom and volumes by 1.5% on average. Its competing phases and elements may have used one too. Put on one zero, their energies agreed within 0.13 meV per atom in nine of ten, but about one magnetic run in fifty ended in another state."}, "notes": ["A learned potential took the relaxation's first steps, and DFT finished it. No distortion of lower symmetry was looked for, except any that an order of spins or orbitals brings, so the crystal may be unstable against one.", "The hull is built from a list of measured and predicted phases of these elements, in the same method. Most of those were relaxed by a learned potential and then loosely by DFT, which in a few left the potential's cell as it was.", "In our tests the cohesive energies of 22 transition metals missed by 0.4 eV per atom on average, and a compound carries its elements' errors in proportion.", "The states at the Fermi level are averaged over about 0.1 eV.", "The formation energy is relative to ω-Zr (lower in r²SCAN than its usual form), ω-Ti (lower in r²SCAN than its usual form) and fcc Al.", "Our list of phases has no other structure of this formula, so none was compared.", "r²SCAN can give a metal moments that are too large, or that the real one lacks, and can choose the wrong order."], "values": {"formation_energy_eV_per_atom": -0.477, "energy_above_hull_meV_per_atom": 33, "cohesive_energy_eV_per_atom": 4.95, "band_gap_eV": 0.0, "states_at_fermi_level_per_eV_per_atom": 0.8, "unenhanced_sommerfeld_coefficient_mJ_per_K2_per_mol_of_atoms": 1.9, "density_g_per_cm3": 4.67, "volume_Å3_per_atom": 18.43, "magnetic_order": "ferromagnetic", "kind_of_order_is_decided_in_this_method": true, "net_moment_μB_per_formula_unit": 0.83, "dimensions_of_bonding": 3, "is_polar": false, "nearest_neighbours_Å": {"Al–Al": 2.63, "Ti–Al": 2.71, "Zr–Al": 3.05}, "neighbours": {"Zr": "9 Al (3 at 3.05 and 6 at 3.20 Å), 3 Ti at 3.16 Å and 4 Zr (3 at 3.26 and 1 at 3.43 Å)", "Ti": "6 Al at 2.71 Å and 6 Zr at 3.16 Å [icosahedron]", "Al": "4 Al (2 at 2.63 and 2 at 2.78 Å), 2 Ti at 2.71 Å and 6 Zr (2 at 3.05 and 4 at 3.20 Å) [icosahedron]"}, "lowest_mixture_of_other_formulas": [{"formula": "Zr6Al7", "space_group": "R-3m", "share_of_atoms": 0.722, "formation_energy_eV_per_atom": -0.558, "structure_is_by_analogy": true}, {"formula": "TiAl", "space_group": "P4/mmm", "share_of_atoms": 0.167, "formation_energy_eV_per_atom": -0.444, "structure_is_from": "the Materials Project"}, {"formula": "Ti3Al", "space_group": "P6_3/mmc", "share_of_atoms": 0.111, "formation_energy_eV_per_atom": -0.296, "structure_is_from": "the Materials Project"}], "energy_above_that_mixture_meV_per_atom": 33}, "structure": {"cell": {"a": 5.413, "c": 8.715}, "sites": [["Zr", "4f", "1/3", "2/3", 0.0534], ["Ti", "2a", 0, 0, 0], ["Al", "6h", 0.8287, 0.6574, 0.25]], "relaxed_in": "r²SCAN", "before_relaxation": {"source": "a calculated one from the Alexandria database", "space_group": "P6_3/mmc", "cell": {"a": 5.424, "c": 8.715}, "sites": [["Zr", "4f", "1/3", "2/3", 0.0512], ["Ti", "2a", 0, 0, 0], ["Al", "6h", 0.8288, 0.6576, 0.25]]}}, "notes_on_the_results": {"notes": ["The relaxed crystal is itself among the listed phases, one from Alexandria."]}, "run_times": {"relaxation_and_ground_state": ["The learned potential PET-MAD, first guess at the structure, which DFT may not use (12 atoms): 11 s on 4 vCPUs (Intel Xeon).", "r²SCAN single point, 4 runs (12 atoms): from 10 s (320 k-points, light settings) to 22 s (384 k-points, spin-polarised, light settings) on 4 vCPUs, summing to 61 s.", "r²SCAN single point, 9 runs (spin-polarised): from 12 s (12 atoms, 8×8×8 k-mesh, light settings) to 74 s (24 atoms, 300 k-points) on 16 vCPUs (AMD EPYC), summing to 5.7 min.", "r²SCAN relaxation, 4 runs (spin-polarised): from 13 s (12 atoms, 245 k-points, 5 steps) to 45 s (24 atoms, 96 k-points, 4 steps) on 16 vCPUs (AMD EPYC), summing to 2.1 min.", "r²SCAN single point, 2 runs (spin-polarised, light settings): 27 s (12 atoms, 320 k-points) and 58 s (24 atoms, 160 k-points) on 16 vCPUs (AMD EPYC).", "r²SCAN single point with band energies (12 atoms, 600 k-points, bands at 95 k-points, spin-polarised): 21 s on 16 vCPUs (AMD EPYC).", "Together these used 2.6 vCPU-hours."]}}